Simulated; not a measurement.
{"property": "migration barrier of a dopant or an impurity", "host": "Au", "host_structure": "fcc", "guest": "Zn", "defect": "Zn on a site of Au, paired with a vacancy of Au", "definition": "The highest point of the lowest path that was found on which the guest can travel without end in at least one direction, counted from the defect's lowest form (a form is a relaxed local minimum). As for diffusion in equilibrium, the path needn't pass through that form, though a guest that starts there has to get out of it first. Only paths on which the vacancy stays within 4.2 Å of the guest's site count, so the path has any way that the vacancy needs round the guest as well as their exchange. It leaves out the energy to form the vacancy.", "method": "Plane-wave PAW DFT in our DFT code, on the host's r²SCAN lattice, with the supercell fixed and all atoms free. Forms were relaxed from many starts and joined by climbing-image elastic bands, in r²SCAN at 420 eV, in 108 sites with 2×2×2 k-points. In all it took 7 relaxations and 9 bands in r²SCAN. r²SCAN's barrier is from single points on the deciding structures, at 520 eV with 4×4×4 k-points. It has no spin polarisation. There is no zero-point, thermal, spin–orbit or added dispersion term.", "known_errors": "r²SCAN missed 10 measured activation energies of solutes in Cu and Al by 0.23 eV on average (at worst 0.56 too low). No other host was checked. The search can miss a lower form or path. A second one, with other random starts and twice the effort, moved 3 of 97 barriers by over 0.1 eV. VASP, on the same structures, came within 0.02 eV of 18 r²SCAN barriers of closed-shell defects in hosts with a gap, on average, and 0.11 at worst.", "migration_barrier_eV": {"r2SCAN": 0.38}, "r2SCAN_barrier_is_for_travel": "in all three dimensions", "highest_hop_in_which_the_guest_moves": {"top_over_the_lowest_form_eV": {"r2SCAN": 0.23}, "top_over_its_own_lower_end_in_r2SCAN_as_relaxed_eV": 0.2}, "diffusion_by_thermal_vacancies": {"about": "The activation energy is the formation energy, less the binding (positive if they attract), plus the migration barrier, all in r²SCAN.", "r2SCAN_vacancy_formation_eV": 0.46, "r2SCAN_binding_of_the_lowest_pair_eV": 0.05, "r2SCAN_activation_energy_eV": 0.79}, "directions": {"about": "These are r²SCAN's as relaxed, and those by extent count from form A. Directions and planes are in the conventional cell, and stand for their equivalents, which together may span more dimensions than one path does. All but the lowest had a lighter search, and so are upper bounds.", "r2SCAN_barriers_by_extent_of_travel_eV": {"in all three dimensions": 0.33}}, "path": {"about": "Structures and energies here are r²SCAN's as relaxed, before the final single points, and energies count from form A. A letter stands for all of a form's copies by symmetry, and a hop may be taken either way. Up to five of the lowest forms are listed, with those on the path. Other atoms than those named may lie well off their sites.", "forms": {"A": {"r2SCAN_energy_eV": 0.0, "is": "Zn on a site of Au, with a site of Au empty 4.1 Å from its own. Nearest to the guest are 12 Au at 2.84 to 2.89 Å."}, "B": {"r2SCAN_energy_eV": 0.03, "is": "Zn on a site of Au, with a site of Au empty 2.9 Å from its own. Nearest to the guest are 11 Au at 2.78 to 2.91 Å."}}, "hops": [{"hop": 1, "between": ["B", "B"], "largest_moves": "Au by 2.7 Å", "r2SCAN_energies_along_it_eV": [0.03, 0.1, 0.27, 0.33, 0.32, 0.19, 0.1, 0.03], "is_the_highest": true}, {"hop": 2, "between": ["B", "B"], "largest_moves": "Zn by 2.8 Å", "r2SCAN_energies_along_it_eV": [0.03, 0.09, 0.2, 0.23, 0.22, 0.15, 0.09, 0.03]}], "a_sequence_of_hops_that_repeats": [1, 2], "at_the_highest_saddle": "Nearest to the guest are 11 Au at 2.54 to 3.07 Å.", "r2SCAN_top_of_the_lowest_path_found_that_passes_through_A_as_relaxed_eV": 0.49}, "r2SCAN_as_relaxed_by_sites_in_the_supercell_eV": {"108": 0.33}, "structures": {"about": "The cells are the host's r²SCAN ones. The atoms are those within 4.5 Å of the guest, in Å from it, as r²SCAN relaxed them. The saddle needn't lie beside the lowest form.", "space_group": "Fm-3m (225)", "conventional_cell_ang": [[4.125, 0.0, 0.0], [0.0, 4.125, 0.0], [0.0, 0.0, 4.125]], "supercell_ang": [[0.0, 0.0, 12.374], [12.374, 0.0, 0.0], [0.0, 12.374, 0.0]], "lowest_form": ["Zn 0.00 0.00 0.00", "Au -2.04 -1.99 0.00", "Au -2.04 1.99 0.00", "Au -2.04 0.00 1.99", "Au 0.02 2.02 2.02", "Au 0.02 -2.02 -2.02", "Au -2.04 0.00 -1.99", "Au 0.02 -2.02 2.02", "Au 0.02 2.02 -2.02", "Au 2.06 -2.02 0.00", "Au 2.06 2.02 0.00", "Au 2.06 0.00 2.02", "Au 2.06 0.00 -2.03", "Au 0.04 -4.14 0.00", "Au 0.04 0.00 4.14", "Au 0.04 4.14 0.00", "Au 0.04 0.00 -4.14", "Au 4.19 0.00 0.00"], "highest_saddle": ["Zn 0.00 0.00 0.00", "Au 0.95 2.15 -0.95", "Au 0.07 -1.82 2.00", "Au -2.00 -1.82 -0.07", "Au -1.95 0.27 1.95", "Au 2.11 -1.82 -0.06", "Au 0.06 -1.82 -2.11", "Au 2.10 0.26 1.90", "Au -1.90 0.26 -2.10", "Au -1.86 2.28 -0.15", "Au 0.15 2.28 1.86", "Au 2.17 0.11 -2.17", "Au 0.06 -3.90 -0.06", "Au -4.04 0.26 -0.08", "Au 0.08 0.26 4.04", "Au 0.07 0.25 -4.15", "Au 4.16 0.25 -0.07"]}, "warnings_in_any_run_including_those_set_aside": {"cutoff_below_recommended": "The cutoff of 420 eV is below the recommended 500 eV."}, "run_times": ["a stretch of the search, which is many r²SCAN relaxations and elastic bands, in our DFT code (107 atoms): 5,667 s on 32 vCPUs (AMD EPYC).", "r²SCAN single point, at the higher cutoff and on the finer mesh, in our DFT code, 5 runs (107 atoms): 407 to 492 s each on 16 vCPUs (AMD EPYC).", "r²SCAN relaxation and single point of a cell without the pair, in our DFT code, 3 runs (107 to 108 atoms): 552 to 667 s each on 16 vCPUs (AMD EPYC)."]}